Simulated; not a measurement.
{"property": "binding energies and charge levels of a defect pair", "host": "rhombohedral LaAlO₃", "formula": "LaAlO3", "space_group": "R-3c", "defect": "a vacancy of Al next to an interstitial H", "symbol": "v_Al–H_i", "method": "The defects' values and the gaps are calculated by DFT, and not measured. The main ones are the hybrid HSE06's, with PBE0's and r²SCAN's beside them where those were obtained. The program is the DFT code, a plane-wave PAW code, at 420 eV, with one mean-value k-point in each supercell. In every functional the cell is held at r²SCAN's lattice, and the host's sites and the distances between them are r²SCAN's. At each charge r²SCAN relaxed many starts in the small cell (sites, bonds made or broken, spins and random moves), and the best of those in the main cell. HSE06 then relaxed the best few at the charges that might be stable, with further starts where a carrier might settle on one atom. PBE0, whose gap is wider, relaxed HSE06's lowest states again. Charged cells have Kumagai and Oba's correction (Phys. Rev. B 89, 195205), by our own code, with the static permittivity. Band edges are the perfect crystal's in the same functional, a hybrid's from a coarse mesh plus r²SCAN's change to a fine one, and they aren't shifted to the measured gap. A hybrid's band edges have the atoms where its own relaxed perfect supercell has them. As a check of the size, r²SCAN's lowest structures were relaxed again in the large cell. There is no spin–orbit coupling, dispersion term or vibrational energy. Each run's spin is collinear and fixed. Open shells with no net spin were tried only on dangling bonds in a covalent crystal, or where some moments had turned over by themselves. Holes on separate anions were mostly tried only with parallel spins, so their net spin is undecided.", "known_error": "Against 60 measured levels of pairs, most of them in Si and none a deep one in an oxide, this method's HSE06 missed by 0.09 eV on average and by at most 0.42, so close levels or spins may be in the wrong order, and 14 of the 60 came out metastable or at or beyond a band's edge. Against 18 measured binding energies HSE06 missed by 0.21 eV on average and by at most 0.74, nearly always binding too strongly. Other functionals' values weren't checked against measurements. Levels in wide-gap oxides and nitrides are probably less sure, since they move with the share of exact exchange. The large cell moved about 95% of r²SCAN's levels and bindings by 0.09 eV or less, though it tends to move a layered host's further. Searching 61 defects again, with three times the random moves, found a lower state in HSE06 for 5 of them, by 0.2 to 0.5 eV, and at 7 of 183 stable charges.", "definitions": "The two parts are nearest neighbours of their kinds of site, and an interstitial lies beside its partner or on an atom beside it. A binding energy is the separate parts' energy less the pair's, so it's positive where they attract. At a fixed charge the parts share it in the cheapest way that their counted states allow, which may leave a hole (h⁺) or an electron (e⁻) to the crystal. At a given Fermi level each has its own stable charge, and electrons come and go at that level. A neutral defect is the lowest of its neutral state and its charged ones with their carriers given to the crystal, at the band's edge or self-trapped. Each charge has the lowest sites, shape and spin that were found for it, so a level may join states on unlike sites. Levels are thermodynamic. Stable charges, structures and unlabelled values are HSE06's. A level at or just beyond an edge is of a localised state, and may lie inside the real gap, above all where HSE06's is too narrow. Another functional's values are for the same charges, from its own valence band, and may lie outside its own gap. They're left out where no such state was obtained in it, or its lowest isn't counted. A state isn't counted if a carrier has over 30% of its weight spread on the far half of the atoms, so shallow, hydrogen-like levels are missing, and such a donor or acceptor shows as charged across the gap. Nor is one in which the host breaks down at an extreme charge, by joining its anions with more holes than the parts bring or by further atoms leaving their sites, though most that have a milder charge's shape do count, as do most pairs with v_O at +2. Such states weren't searched in full. A state's energy is its cell's less the perfect cell's, with its electrons exchanged at the valence band's top and no reservoir for its atoms. Its nearest atoms are in Å from its middle. An atom's moment is the spin in its share of the cell, which can be a neighbour's dangling bond's. A small v is a vacancy.", "notes_with_values_in_HSE06_unless_they_name_another_method": ["Some of these results are doubtful; see the notes after them."], "band_gap_eV": {"HSE06": 5.46, "PBE0": 6.2, "r2SCAN": 4.4}, "binding_energies": {"at_fixed_charge": [{"reaction": "v_Al(+1) + H_i(+1) → v_Al–H_i(+2)", "binding_eV": {"HSE06": 1.79, "PBE0": 1.8}}, {"reaction": "v_Al(0) + H_i(+1) → v_Al–H_i(+1)", "binding_eV": {"HSE06": 1.84, "PBE0": 1.86, "r2SCAN": 1.9, "r2SCAN_in_the_large_cell": 1.9}}, {"reaction": "v_Al(-1) + H_i(+1) → v_Al–H_i(0)", "binding_eV": {"HSE06": 2.1, "PBE0": 2.11, "r2SCAN": 2.12, "r2SCAN_in_the_large_cell": 2.11}}, {"reaction": "v_Al(-3) + H_i(+1) → v_Al–H_i(-2)", "binding_eV": {"HSE06": 2.22, "PBE0": 2.23, "r2SCAN": 2.33, "r2SCAN_in_the_large_cell": 2.28}}], "by_fermi_level_in_HSE06": [{"fermi_level": "the valence band's top", "reaction": "v_Al(+2) + H_i(+1) + e⁻ → v_Al–H_i(+2)", "binding_eV": {"HSE06": 1.2}}, {"fermi_level": "mid-gap", "reaction": "v_Al(-3) + H_i(+1) → v_Al–H_i(-2)", "binding_eV": {"HSE06": 2.22}}, {"fermi_level": "the conduction band's bottom", "reaction": "v_Al(-3) + H_i(-1) → v_Al–H_i(-2) + 2 e⁻", "binding_eV": {"HSE06": -0.11}}], "between_neutral_defects_in_HSE06": {"binding_eV": {"HSE06": 6.28}, "with_their_carriers_in_the_crystal": []}}, "stable_charges_in_HSE06": [2, 1, 0, -2], "charge_transition_levels": [{"transition": "(+2/+1)", "above_valence_band_eV": {"HSE06": 0.66, "PBE0": 1.03}, "below_conduction_band_in_HSE06_eV": 4.8}, {"transition": "(+1/0)", "above_valence_band_eV": {"HSE06": 0.91, "PBE0": 1.29, "r2SCAN": 0.14, "r2SCAN_in_the_large_cell": 0.16}, "below_conduction_band_in_HSE06_eV": 4.55}, {"transition": "(0/-2)", "above_valence_band_eV": {"HSE06": 1.01, "PBE0": 1.39, "r2SCAN": 0.19, "r2SCAN_in_the_large_cell": 0.18}, "below_conduction_band_in_HSE06_eV": 4.45}], "levels_of_metastable_charges_between": [{"transition": "(0/-1)", "above_valence_band_eV": {"HSE06": 1.16, "r2SCAN": 0.13}, "below_conduction_band_in_HSE06_eV": 4.31}, {"transition": "(-1/-2)", "above_valence_band_eV": {"HSE06": 0.86, "r2SCAN": 0.25}, "below_conduction_band_in_HSE06_eV": 4.6}], "levels_at_or_just_beyond_an_edge_in_HSE06": [{"transition": "(-2/-4)", "above_valence_band_eV": {"HSE06": 5.48, "PBE0": 5.88, "r2SCAN": 4.68, "r2SCAN_in_the_large_cell": 4.65}, "below_conduction_band_in_HSE06_eV": -0.01, "below_conduction_band_in_PBE0_eV": 0.32}], "parts_alone": {"v_Al": {"stable_charges_in_HSE06": [2, 1, 0, -3], "charge_transition_levels": [{"transition": "(+2/+1)", "above_valence_band_eV": {"HSE06": 0.59, "PBE0": 0.97}, "below_conduction_band_in_HSE06_eV": 4.87}, {"transition": "(+1/0)", "above_valence_band_eV": {"HSE06": 0.71, "PBE0": 1.09}, "below_conduction_band_in_HSE06_eV": 4.75}, {"transition": "(0/-3)", "above_valence_band_eV": {"HSE06": 1.1, "PBE0": 1.48, "r2SCAN": 0.31, "r2SCAN_in_the_large_cell": 0.3}, "below_conduction_band_in_HSE06_eV": 4.36}], "levels_of_metastable_charges_between": [{"transition": "(0/-1)", "above_valence_band_eV": {"HSE06": 1.16, "PBE0": 1.55, "r2SCAN": 0.36, "r2SCAN_in_the_large_cell": 0.37}, "below_conduction_band_in_HSE06_eV": 4.3}, {"transition": "(-1/-2)", "above_valence_band_eV": {"HSE06": 1.27, "PBE0": 1.65, "r2SCAN": 0.23, "r2SCAN_in_the_large_cell": 0.21}, "below_conduction_band_in_HSE06_eV": 4.2}, {"transition": "(-2/-3)", "above_valence_band_eV": {"HSE06": 0.87, "PBE0": 1.25, "r2SCAN": 0.35, "r2SCAN_in_the_large_cell": 0.32}, "below_conduction_band_in_HSE06_eV": 4.59}]}, "H_i": {"stable_charges_in_HSE06": [1, -1], "charge_transition_levels": [{"transition": "(+1/-1)", "above_valence_band_eV": {"HSE06": 4.3, "PBE0": 4.69, "r2SCAN": 3.44, "r2SCAN_in_the_large_cell": 3.45}, "below_conduction_band_in_HSE06_eV": 1.16}], "levels_of_metastable_charges_between": [{"transition": "(+1/0)", "above_valence_band_eV": {"HSE06": 5.34, "r2SCAN": 4.36}, "below_conduction_band_in_HSE06_eV": 0.12}, {"transition": "(0/-1)", "above_valence_band_eV": {"HSE06": 3.26, "r2SCAN": 2.52}, "below_conduction_band_in_HSE06_eV": 2.21}]}}, "states": [{"method": "HSE06", "charge": 2, "stable_for_fermi_levels_eV": [0.0, 0.66], "net_spin_μB": 2, "structure": "One H lies between the sites, with 1 O at 0.98 Å. A 6-fold site of Al is empty, 1.05 Å from the H. Of the host's other atoms, these have drawn together: O–O from 2.68 to 1.31 Å. Of the host's other atoms, these have drawn apart: Al–O from 1.90 to 2.59 Å and Al–O from 1.90 to 2.56 Å. Its largest moments, in μB, are 0.66 on O, 0.48 on O, 0.44 on O and 0.29 on O.", "energy_eV": {"HSE06": 530.594}, "of_which_Kumagai_Oba_correction_eV": 0.059, "nearest_atoms": ["H 0.10 0.47 0.22", "O -0.34 1.06 0.87", "O -0.37 -1.83 -0.75", "O -1.01 -1.57 0.36", "O 1.07 0.47 -1.48", "O 1.54 -1.05 0.95", "O -1.97 0.18 -1.24", "La 2.62 1.05 0.87", "La -0.09 2.64 -1.35", "Al -0.09 2.66 1.98", "La -0.01 -0.50 3.05", "La -2.86 1.15 0.88", "O 1.34 3.25 0.91", "La 2.55 -1.95 -1.19", "O 1.14 1.65 3.05", "La -0.06 -0.42 -3.53", "La -2.92 -2.07 -1.38", "O -1.33 3.55 0.83", "La 0.01 -3.73 0.98", "O -4.22 0.42 -1.39"], "next_state_found": {"method": "HSE06", "higher_by_eV": {"HSE06": 0.05}, "net_spin_μB": 2, "structure": "One H lies between the sites, with 1 O at 0.98 Å. A 6-fold site of Al is empty, 1.04 Å from the H. Of the host's other atoms, these have drawn together: O–O from 2.70 to 1.31 Å. Of the host's other atoms, these have drawn apart: Al–O from 1.90 to 2.60 Å and Al–O from 1.90 to 2.56 Å. Its largest moments, in μB, are 0.66 on O, 0.47 on O, 0.43 on O and 0.29 on O."}}, {"method": "HSE06", "charge": 1, "stable_for_fermi_levels_eV": [0.66, 0.91], "net_spin_μB": 1, "structure": "One H lies between the sites, with 1 O at 0.98 Å. A 6-fold site of Al is empty, 1.04 Å from the H. Of the host's other atoms, these have drawn together: O–O from 2.68 to 1.31 Å. Of the host's other atoms, these have drawn apart: Al–O from 1.90 to 2.69 Å. Its largest moments, in μB, are 0.46 on O and 0.44 on O.", "energy_eV": {"HSE06": 531.253}, "of_which_Kumagai_Oba_correction_eV": -0.024, "nearest_atoms": ["H 0.08 0.46 0.23", "O -0.32 1.02 0.92", "O -0.94 -1.60 0.25", "O -0.23 -1.89 -0.81", "O 1.19 0.49 -1.40", "O -1.70 0.23 -1.40", "O 1.55 -1.06 0.98", "La -0.11 2.57 -1.35", "La 2.63 1.04 0.86", "Al -0.07 2.65 1.98", "La 0.02 -0.50 3.06", "La -2.80 1.12 0.78", "O 1.35 3.21 0.88", "La -0.10 -0.37 -3.39", "La 2.58 -1.94 -1.18", "O 1.17 1.66 3.05", "La -2.85 -1.94 -1.41", "O -1.32 3.54 0.83", "La 0.03 -3.74 0.99"], "next_state_found": {"method": "HSE06", "higher_by_eV": {"HSE06": 0.02}, "net_spin_μB": 1, "structure": "One H lies between the sites, with 1 O at 0.97 Å. A 6-fold site of Al is empty, 1.17 Å from the H. Of the host's other atoms, these have drawn together: O–O from 2.68 to 1.31 Å. Of the host's other atoms, these have drawn apart: Al–O from 1.90 to 2.59 Å and Al–O from 1.90 to 2.52 Å. Its largest moments, in μB, are 0.45 on O and 0.44 on O."}}, {"method": "HSE06", "charge": 0, "stable_for_fermi_levels_eV": [0.91, 1.01], "net_spin_μB": 0, "structure": "One O lies between the sites, with 1 O at 1.45 Å and 2 La at 2.31 to 2.39 Å. One H lies between the sites, with 1 O at 0.98 Å. A 6-fold site of Al is empty, 1.54 Å from the O and 0.98 Å from the H. A 6-fold site of O is empty, 1.05 Å from the O and 2.28 Å from the H. The two empty sites are 1.90 Å apart. Those two atoms are 2.33 Å apart.", "energy_eV": {"HSE06": 532.163}, "of_which_Kumagai_Oba_correction_eV": 0, "nearest_atoms": ["O -0.30 -0.96 -0.22", "H 0.57 1.19 0.04", "O 0.24 1.80 0.72", "O 0.55 -1.23 -1.36", "O 1.80 1.38 -1.59", "Al -2.32 -1.27 1.81", "O -1.09 1.07 -1.63", "O 2.13 -0.27 0.73", "La 0.59 -2.88 0.68", "La -2.22 -1.15 -1.63", "O -1.90 0.35 2.64", "O -0.89 -2.06 2.72", "O -3.31 -0.29 0.56", "O -2.37 -2.75 0.69", "La 0.59 0.30 2.82", "La 0.47 3.39 -1.57", "La 3.19 1.84 0.62", "Al 0.51 3.46 1.74", "O -0.97 -3.41 -1.58", "La -2.22 1.92 0.54", "La 0.48 0.41 -3.54", "Al 0.44 -2.82 -2.63", "La 3.11 -1.11 -1.41", "O 1.92 3.99 0.61", "O 1.75 2.49 2.82", "O -0.74 4.33 0.59"], "next_state_found": {"method": "HSE06", "higher_by_eV": {"HSE06": 0.09}, "net_spin_μB": 0, "structure": "One O lies between the sites, with 1 O at 1.46 Å and 2 La at 2.30 to 2.39 Å. One H lies between the sites, with 1 O at 0.97 Å. A 6-fold site of Al is empty, 1.56 Å from the O and 0.98 Å from the H. A 6-fold site of O is empty, 1.04 Å from the O and 2.88 Å from the H. The two empty sites are 1.90 Å apart. Those two atoms are 2.45 Å apart."}}, {"method": "HSE06", "charge": -1, "stable_for_fermi_levels_eV": null, "net_spin_μB": 1, "structure": "One H lies between the sites, with 1 O at 0.97 Å. A 6-fold site of Al is empty, 1.04 Å from the H. Its largest moments, in μB, are 0.63 on O and 0.29 on O.", "energy_eV": {"HSE06": 533.318}, "of_which_Kumagai_Oba_correction_eV": 0.142}, {"method": "HSE06", "charge": -2, "stable_for_fermi_levels_eV": [1.01, 5.46], "net_spin_μB": 0, "structure": "One H lies between the sites, with 1 O at 0.98 Å. A 6-fold site of Al is empty, 0.98 Å from the H.", "energy_eV": {"HSE06": 534.18}, "of_which_Kumagai_Oba_correction_eV": 0.394, "nearest_atoms": ["H -0.33 0.22 -0.29", "O -1.13 0.36 -0.83", "O 1.62 0.58 -1.06", "O 1.85 -0.88 1.48", "O 0.27 1.57 1.27", "O -1.05 -1.01 1.60", "O 0.32 -2.00 -0.73", "La 0.37 2.84 -0.76", "La 0.36 -0.24 -2.95", "La -2.29 1.27 1.40", "Al -2.37 1.36 -1.92", "La -2.29 -1.81 -0.77", "La 2.81 -1.66 -0.74", "La 0.32 -0.24 3.38", "La 2.86 1.27 1.33", "La 0.30 -3.16 1.33", "O -0.90 2.14 -2.82", "O -2.30 2.75 -0.62", "O -3.76 0.50 -0.94", "O -2.35 -0.10 -3.13"]}, {"method": "HSE06", "charge": -4, "stable_for_fermi_levels_eV": null, "net_spin_μB": 0, "structure": "One H lies between the sites, with 2 La at 1.98 to 2.00 Å and 4 O at 2.07 to 2.20 Å. A 6-fold site of Al is empty, 4.49 Å from the H.", "energy_eV": {"HSE06": 545.136}, "of_which_Kumagai_Oba_correction_eV": 1.308}], "search": {"charges_tried": [-6, -5, -4, -3, -2, -1, 0, 1, 2], "r2SCAN_relaxations_in_the_small_cell": 533, "r2SCAN_relaxations_in_the_main_cell": 55, "HSE06_relaxations": 44}, "host_crystal": {"lattice": "relaxed in r²SCAN", "primitive_cell_Å": ["-2.6840 1.5496 4.3700", "-2.6840 -1.5496 -4.3700", "0.0000 -3.0992 4.3700"], "atoms_Å": ["La -2.6840 -1.5496 -1.0925", "La -2.6840 -1.5496 5.4625", "Al 0.0000 0.0000 0.0000", "Al -2.6840 -1.5496 2.1850", "O -2.8458 0.0000 3.2775", "O -2.5221 -3.0992 1.0925", "O -3.9450 -2.4646 3.2775", "O -1.4229 -0.6346 1.0925", "O -1.2610 -2.1842 3.2775", "O -4.1069 -0.9150 1.0925"], "static_permittivity_in_r2SCAN_xx_yy_zz": [25.7, 25.7, 28.8], "supercells": {"small": {"atoms": 80, "nearest_image_Å": 10.7}, "main": {"atoms": 160, "nearest_image_Å": 13.1, "matrix": [[-1, 1, -1], [-1, 1, 3], [3, 1, -1]], "k_point": [0.23, -0.23, -0.25]}, "large": {"atoms": 330, "nearest_image_Å": 16.1}}}, "notes_on_the_results": {"notes_with_values_in_HSE06_unless_they_name_another_method": ["v_Al–H_i(+2) has more bonds between the host's anions than at -2, so its further holes may be held by the rearranged host as much as by the defect.", "v_Al–H_i(+1) has more bonds between the host's anions than at -2, so its further holes may be held by the rearranged host as much as by the defect.", "v_Al–H_i(0) has more of the host's atoms off their sites than at -2, so its further carriers may be held by the rearranged host as much as by the defect.", "v_Al–H_i(+2) has a state in which atoms of the host have joined or left their sites to take the further holes, which isn't counted. It would lie under the less positive charges for a Fermi level below 1.05 eV. The state that is given lies 0.62 eV above it.", "v_Al(+2) has another spin within 0.1 eV, so its spin is undecided.", "v_Al(+2) has more bonds between the host's anions than at -3, so its further holes may be held by the rearranged host as much as by the defect.", "v_Al(+1) has more bonds between the host's anions than at -3, so its further holes may be held by the rearranged host as much as by the defect.", "v_Al(-1) has more of the host's atoms off their sites than at -3, so its further carriers may be held by the rearranged host as much as by the defect.", "v_Al(+1) has a state in which atoms of the host have joined or left their sites to take the further holes, which isn't counted. It would lie under the less positive charges for a Fermi level below 1.16 eV. The state that is given lies 0.64 eV above it.", "v_Al(+2) has a state in which atoms of the host have joined or left their sites to take the further holes, which isn't counted. It would lie under the less positive charges for a Fermi level below 0.99 eV. The state that is given lies 0.68 eV above it.", "The search of v_Al(+2) was cut short, or few of its relaxations ended as this defect, so a lower state may be missing.", "The search of v_Al–H_i went no further than +2, though its parts alone reach +3 in all, so near the valence band a level may be missing and the binding too weak."]}, "run_times": ["search of many r²SCAN relaxations, four at a time, in the small cell, 14 runs (79 to 81 atoms): 949 to 2,598 s each on 16 vCPUs (AMD EPYC).", "r²SCAN relaxation, in the main cell, 56 runs: 46 to 618 s each on 8 vCPUs (AMD EPYC, Intel Xeon).", "HSE06 band edges, in the primitive cell (10 atoms): 12 s on 32 vCPUs (AMD EPYC).", "r²SCAN band edges, in the primitive cell, 2 runs (10 atoms): 6 to 11 s each on 32 vCPUs (AMD EPYC).", "HSE06 relaxation, in the main cell, 45 runs: 6 to 35 s each on one H100.", "r²SCAN relaxation, in the large cell, 6 runs: 5 to 16 s each on one H100.", "PBE0 relaxation, in the main cell, 6 runs: 6 to 10 s each on one H100.", "PBE0 band edges, in the primitive cell (10 atoms): 12 s on 32 vCPUs (AMD EPYC).", "HSE06 band edges, in the primitive cell (10 atoms): 35 s on 16 vCPUs (Intel Xeon).", "PBE0 band edges, in the primitive cell (10 atoms): 26 s on 16 vCPUs (Intel Xeon)."]}